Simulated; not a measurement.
{"formula": "ZnTiO3", "space_group": "R-3", "property": "point defect", "of": {"defect": "O vacancy"}, "method": {"name": "DD-RSH-CAM supercell at one k-point, with the atoms relaxed from where r²SCAN left them after a search in PBEsol, and corrected for its size, with r²SCAN's changes of energy in a larger supercell of 190 atoms", "program": "Our DFT code for the hybrid's energies, with VASP 6.6.1 for the search and the defect's orbitals, our DFT code for the band gap and the permittivities, and pydefect 0.10.1 for the correction", "known_error": "Seven anion vacancies' levels were 0.2 eV from measured ones on average; those tests had no larger supercell and no relaxation in the hybrid. Those checks against measurement, and any on this hybrid's levels in the notes, took its energies from VASP, and weren't repeated with our DFT code's, which are used here."}, "notes": ["Charges from +2 to −2 were calculated, in a supercell of 80 atoms whose images lie 10.1 Å apart. There, at one mean-value k-point, away from Γ, VASP relaxed ten defect structures with PBEsol, and then, with r²SCAN, the best at each charge that the defect held. A relaxation stops, often at its first step in the second functional, once it is predicted to gain under 4 meV more in the first or 8 meV in the second, and that gain is counted. One that runs out of steps may have up to 50 meV left. The size correction (after Kumagai and Oba) uses a static permittivity of 20 to 26 by axis.", "The remaining notes are on the crystal's structure and ground state.", "In a wide-gap oxide of Ti, V, Nb, Ta, Mo or W, the gap in r²SCAN is typically 0 to 15% below the measured edge of absorption, by our tests."], "caution": "Some of these results are doubtful; see the notes after them.", "structure": {"cell": {"a": 5.071, "c": 13.874}, "sites": [["Zn", "6c", 0, 0, 0.1395], ["Ti", "6c", 0, 0, 0.3542], ["O", "18f", 0.0163, 0.3702, 0.9209]], "relaxed_in": "r²SCAN", "starting_structure": "a calculated one from the Materials Project"}, "values": {"host_band_gap_eV": 6.09, "stable_charges": [2, 0, -1], "further_charges_may_be_stable": true, "transition_levels": [{"charges": "+2/0", "above_valence_band_eV": 4.31, "below_conduction_band_eV": 1.79}, {"charges": "0/-1", "above_valence_band_eV": 4.63, "below_conduction_band_eV": 1.46}]}, "ground_state": {"method": "r²SCAN", "program": "our DFT code", "energy_above_hull_meV_per_atom": 9, "magnetic_order": "none"}, "notes_on_the_results": {"notes": ["VASP then relaxed the perfect cell and four of the defect's structures in DD-RSH-CAM, on the same lattice. The perfect cell's atoms moved by up to 0.03 Å, which gained 0.52 eV, and the defect's structures were given the same moves beforehand. The valence-band top is the perfect cell's highest level, moved by r²SCAN's step from its k-point to the true top. The gap of 6.09 eV is DD-RSH-CAM's by our DFT code on r²SCAN's structure, plus the 0.18 eV by which relaxing widened it at the cell's k-point. DD-RSH-CAM's share of exact exchange falls from 100% at short range to 19% at long range, which is the inverse of the crystal's electronic permittivity, and is half way between at 0.3 Å. Where a band edge is made of d levels whose shell isn't full, DD-RSH-CAM's gap can be far too wide: by 1 to 3 eV in the monoxides from MnO to NiO (Liu et al., 2020, J. Phys.: Condens. Matter 32, 015502). In our tests it is 0.7 eV too wide in TiO₂, whose shell is empty, and in LiCoO₂, whose cobalt has no moment, it is 6.5 eV where HSE06 gives 4.2. Our DFT code then relaxed each of VASP's DD-RSH-CAM supercells further, with its own PAW files, starting from VASP's spins, and sought no other spin. The hybrid's structures, energies and forces, the potentials for its size corrections and the perfect cell's moves, gain and levels are all our DFT code's. VASP's runs give only the shapes and heights of the defect's orbitals, which decide whether a state counts, and the atoms' shares of the spin.", "With r²SCAN, VASP also relaxed the states that are stable or nearly so in a larger supercell, of 190 atoms whose images lie 13.6 Å apart, and corrected them likewise. That changed their energies by +0.06 eV at +2, 0.00 eV at +1, +0.01 eV at 0 and +0.02 eV at −1. DD-RSH-CAM wasn't run in that cell, and its energies at those charges are given the same changes.", "As the Fermi level rises through the gap, the defect's charge goes from +2 to 0, then −1. (+2/0) lies 4.31 eV above the valence-band top and 1.79 eV below the conduction-band bottom. It takes more than one electron at once, but there the charge +1 lies 0.09 eV higher, so near that a negative U isn't shown. (0/−1) lies 4.63 eV above the valence-band top and 1.46 eV below the conduction-band bottom.", "At a charge of +2, its 2 nearest Ti (at first 1.86 to 2.06 Å away) move by 0.2 to 0.4 Å outwards, and its 2 nearest Zn (at first 2.04 to 2.25 Å away) move about 0.25 Å outwards. At a charge of 0, its 2 nearest Ti (at first 1.86 to 2.06 Å away) move about 0.1 Å outwards, and its 2 nearest Zn (at first 2.04 to 2.25 Å away) move by up to 0.6 Å inwards. At a charge of −1, with one unpaired electron and 96% of the atoms' spin on one Ti, its 2 nearest Ti (at first 1.86 to 2.06 Å away) move about 0.05 Å outwards, and its 2 nearest Zn (at first 2.04 to 2.25 Å away) move by 0.1 to 0.5 Å inwards.", "The following capture's numbers are only for information, and aren't settled, since one of its two states isn't counted as stable. At a charge of 0 the defect can capture a hole from the valence-band top, which frees 4.21 eV. The atoms then move, and give 1.40 eV to phonons, so the emission peaks at 2.81 eV. Of that relaxation, 0.35 eV is the correction for the cell's size, mostly for the ions' polarisation beyond it. The motion and its forces are only those within the cell. By the forces that set off that motion, the phonons' mean energy is 47 meV, and so the Huang–Rhys factor is 30. That makes the band 0.61 eV wide at half its height in the cold, and 0.71 eV at 300 K. The two states' parabolas cross 1.4 eV up, which is the classical barrier to capture without light. Any error in DD-RSH-CAM's gap passes into these energies. This capture is at the level (+1/0), 4.21 eV above the valence-band top and 1.88 eV below the conduction-band bottom. That isn't among the levels above, since the state at a charge of +1 misses being stable by 0.09 eV where it comes nearest. In that state, with one unpaired electron and 55% of the atoms' spin on two Ti, its 2 nearest Ti (at first 1.86 to 2.06 Å away) move about 0.15 Å outwards, and its 2 nearest Zn (at first 2.04 to 2.25 Å away) move about 0.1 Å outwards.", "In the study in r²SCAN, the last electron at a charge of −1 is bound hardly more deeply, if at all, than one that traps itself in the perfect crystal, which gains 0.50 eV with its self-interaction avoided. So it may belong or pass to the host, and that charge may not be stable.", "The remaining notes are on the crystal's structure and ground state.", "Only estimates put some other structures of this formula higher, so one may still be lower. They rest partly on a stored DFT result in our DFT code's r²SCAN, and partly on structures that a learned potential relaxed, and DFT didn't."]}, "run_times": {"this_property": ["Our DFT code, r²SCAN DFPT permittivity and Born charges with their ground state (10 atoms, 98 k-points, further k-points of its own for the field's response): 6 s on 16 vCPUs (AMD EPYC).", "Our DFT code, RPA@r²SCAN dielectric matrix at one q-point with its ground state (10 atoms, 9 k-points, 924 empty bands, 150 eV screening cutoff): 10 s on 16 vCPUs (Intel Xeon).", "Our DFT code, DD-RSH-CAM single point (10 atoms, 4×4×4 k-mesh): 13 s on 16 vCPUs (Intel Xeon 6975P-C).", "Our DFT code, DD-RSH-CAM's screened stand-in single point with band energies (10 atoms, 4×4×4 k-mesh, bands at 4 k-points): 28 s on 16 vCPUs (Intel Xeon).", "Our DFT code, r²SCAN single point (10 atoms, 98 k-points): 4 s on 4 vCPUs (AMD EPYC 9R14).", "Our DFT code, HSE06 single point with band energies (10 atoms, 4×4×4 k-mesh, bands at 4 k-points): 33 s on 16 vCPUs (AMD EPYC).", "Our DFT code, r²SCAN single point with band energies (10 atoms, 6×6×6 k-mesh, bands at 4 k-points): 7 s on 4 vCPUs (AMD EPYC).", "Our DFT code, r²SCAN DFPT Γ-point phonons, permittivity and Born charges with their ground state (10 atoms, 98 k-points, further k-points of its own for the field's response): 13 s on 16 vCPUs (AMD EPYC).", "pydefect, finite-size charge corrections, 18 runs: 2 to 3 s each on 4 vCPUs, summing to 50 s.", "pydefect, finite-size charge corrections, 4 runs: 2 to 3 s each on 16 vCPUs (AMD EPYC), summing to 11 s.", "Our DFT code, DD-RSH-CAM single point of a supercell, 2 runs (1 k-point): 90 s (80 atoms) and 2.3 min (79 atoms, spin-polarised) on 16 vCPUs (Intel Xeon).", "Our DFT code, DD-RSH-CAM further relaxation of a supercell's atoms, 5 runs (1 k-point): from 3.0 min (79 atoms, 3 steps) to 27 min (79 atoms, spin-polarised, 4 steps) on 16 vCPUs (Intel Xeon), summing to 48 min.", "Its runs, timed or not, include those on the perfect crystal, and the semilocal search for the defect's structures."]}}